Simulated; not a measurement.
{"formula": "PdSeO4", "space_group": "C2/c", "property": "point defect", "of": {"defect": "F on O's site", "site": ["O", "8f", 0.1766, 0.0809, 0.7827]}, "method": {"name": "HSE06 supercell at one k-point, with the atoms held where r²SCAN left them after a search in PBEsol, and corrected for its size", "program": "VASP 6.6.1, with our DFT code for the band gap and the permittivities, and pydefect 0.10.1 for the correction", "known_error": "Twenty donors' levels were 0.13 eV from measured ones on average, but the eight deeper than 0.1 eV were 0.3 off and the worst 1.2."}, "notes": ["Charges from +1 to −1 were calculated, in a supercell of 48 atoms whose images lie 9.9 Å apart. There, at one mean-value k-point, away from Γ, VASP relaxed twelve defect structures with PBEsol, and then, with r²SCAN, the best at each charge that the defect held. A relaxation stops, often at its first step in the second functional, once it is predicted to gain under 4 meV more in the first or 8 meV in the second, and that gain is counted. One that runs out of steps may have up to 50 meV left. The size correction (after Kumagai and Oba) uses a static permittivity of 4.9 to 6.6 by axis. Of two sites it is on the one that is lowest at a charge of +1, by 0.46 eV in PBEsol. Its other charges were started only there, and on another site its levels may differ.", "Only the nearest neighbours are listed, so longer bonds may be left out.", "In such a compound of Pd, HSE06's gap may be too wide as well as too narrow, and the levels' depths err with it.", "The remaining notes are on the crystal's structure and ground state.", "In our tests on compounds of Rh, Ir, Pd, Pt or Au with oxygen or a halogen, the gap in r²SCAN was typically 30 to 50% narrower than HSE06's, which may itself be too wide."], "caution": "Some of these results are doubtful; see the notes after them.", "values": {"host_band_gap_eV": 3.3, "stable_charges": [0, -1], "transition_levels": [{"charges": "0/-1", "above_valence_band_eV": 1.25, "below_conduction_band_eV": 2.05}]}, "structure": {"cell": {"a": 7.961, "b": 5.883, "c": 7.925, "beta": 96.81}, "sites": [["Pd", "4c", 0.25, 0.25, 0], ["Se", "4e", 0, 0.0712, 0.25], ["O", "8f", 0.0186, 0.2311, 0.0799], ["O", "8f", 0.1766, 0.0809, 0.7827]], "relaxed_in": "r²SCAN", "starting_structure": "a calculated one from the Materials Project"}, "ground_state": {"method": "r²SCAN", "program": "our DFT code", "energy_above_hull_meV_per_atom": 77, "magnetic_order": "none"}, "notes_on_the_results": {"notes": ["VASP then ran HSE06 on four of the defect's structures and on the perfect cell, with the atoms held. Those are the states that were stable in r²SCAN or might become so, and the hybrid hasn't tested any other charge. The valence-band top is the perfect cell's highest level, moved by r²SCAN's step from its k-point to the true top, and the gap of 3.3 eV is HSE06's by our DFT code.", "As the Fermi level rises through the gap, the defect's charge goes from 0 to −1. (0/−1) lies 1.25 eV above the valence-band top and 2.05 eV below the conduction-band bottom. No positive state was found to be stable in the gap (though the crossing (+1/0) lies only 0.16 eV inside the valence band).", "Counting from the valence-band top, the study from r²SCAN's energies, in the same gap, has (0/−1) at 1.53 eV.", "At a charge of 0, with one unpaired electron and 59% of the atoms' spin on two O and one Pd, it has 1 Pd at 1.95 Å and 1 Se at 2.28 Å, where O had 1 Se at 1.66 Å and 1 Pd at 2.01 Å, and lies 0.8 Å off the site. At a charge of −1, it has 1 Pd at 1.94 Å, where O had 1 Se at 1.66 Å and 1 Pd at 2.01 Å (of which 1 Se is now 2.40 Å away), and lies 1.0 Å off the site.", "At a charge of +1, HSE06 leaves a force of 1.4 eV/Å, net of any in the perfect cell, on an atom of a localised state that misses being stable by 0.16 eV, so that state might gain up to some tenths of an eV by relaxing.", "The remaining notes are on the crystal's structure and ground state.", "Learned potentials relaxed some other structures of this formula and put them higher, and DFT didn't calculate them, so one may still be lower."]}, "run_times": {"this_property": ["Our DFT code, r²SCAN single point (12 atoms, 48 k-points): 10 s on 4 vCPUs (Intel Xeon Platinum 8488C).", "Our DFT code, HSE06 single point with band energies (12 atoms, 48 k-points, bands at 6 k-points): 73 s on 16 vCPUs (AMD EPYC).", "Our DFT code, r²SCAN single point with band energies (12 atoms, 108 k-points, bands at 4 k-points): 9 s on 4 vCPUs (AMD EPYC).", "Our DFT code, r²SCAN DFPT Γ-point phonons, permittivity and Born charges with their ground state (12 atoms, 96 k-points, further k-points of its own for the field's response): 41 s on 16 vCPUs (Intel Xeon).", "pydefect, finite-size charge corrections, 17 runs: 2 to 3 s each on 4 vCPUs (AMD EPYC), summing to 45 s.", "Its runs, timed or not, include those on the perfect crystal, and the semilocal search for the defect's structures."]}}